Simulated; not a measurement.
{"formula": "Ge(SeO3)2", "space_group": "P2_1/c", "property": "Seebeck coefficient against doping and temperature", "of": {"carriers": "electrons"}, "method": {"name": "Boltzmann equation at a constant relaxation time, on r²SCAN's bands with spin–orbit coupling", "program": "The DFT code and BoltzTraP2 26.3.1"}, "notes": ["BoltzTraP2 interpolated the bands from 204 k-points that symmetry leaves distinct, and misses further points near the edges by about 2 meV.", "Each mass is that of one parabolic band with as many electrons and the same conductivity or Seebeck coefficient.", "The values without an axis are for grains of all orientations side by side. In so low a symmetry the axes are the conductivity's principal ones, which are found anew at each doping and temperature.", "While one sign of carrier conducts, the coefficient depends on how the relaxation time changes with energy, and not on its length. The second set of values has scattering in proportion to the density of states, which in doped crystals missed measurements by more, nearly always falling short, and sometimes had the wrong sign.", "The highest power factor is sought among the dopings of 10¹⁷ to 10²¹ per cm³ that give the coefficient the carriers' own sign, and leave the Fermi level within 0.5 eV of the gap.", "Doping only moves the Fermi level in the static crystal's bands, which is crude at 10²¹ per cm³. Phonon drag and polarons are left out, and whether the crystal can be so doped or so heated isn't calculated.", "The remaining notes are on the crystal's structure and ground state.", "The gap in r²SCAN is typically 20 to 30% too narrow, by our tests."], "caution": "Some of these results are doubtful; see the notes after them.", "values": {"net_doping_per_cm3": [1e+18, 1e+19, 1e+20, 1e+21], "seebeck_coefficient_microvolt_per_K": {"300 K": [-501, -305, -129, -36], "600 K": [-593, -395, -206, -76], "900 K": [-654, -456, -264, -112]}, "seebeck_coefficient_with_scattering_by_density_of_states_microvolt_per_K": {"300 K": [-450, -257, -91, 8], "600 K": [-537, -340, -153, -2], "900 K": [-587, -389, -195, -26]}, "seebeck_coefficient_by_axis_microvolt_per_K": {"best conducting": {"300 K": [-501, -305, -129, -45], "600 K": [-596, -398, -210, -94], "900 K": [-665, -467, -276, -131]}, "second": {"300 K": [-500, -304, -127, -19], "600 K": [-588, -390, -199, -45], "900 K": [-638, -440, -245, -77]}, "third": {"300 K": [-504, -308, -131, -38], "600 K": [-596, -398, -208, -73], "900 K": [-655, -457, -264, -109]}}, "conductivity_over_relaxation_time_1e18_per_ohm_m_s": {"300 K": [0.028, 0.28, 2.7, 21], "600 K": [0.026, 0.26, 2.5, 19], "900 K": [0.023, 0.23, 2.2, 17]}, "conductivity_over_relaxation_time_by_axis_1e18_per_ohm_m_s": {"best conducting": {"300 K": [0.04, 0.4, 3.9, 32], "600 K": [0.038, 0.38, 3.7, 31], "900 K": [0.034, 0.34, 3.4, 28]}, "second": {"300 K": [0.03, 0.3, 2.9, 19], "600 K": [0.027, 0.27, 2.6, 17], "900 K": [0.023, 0.23, 2.2, 14]}, "third": {"300 K": [0.014, 0.14, 1.4, 12], "600 K": [0.013, 0.13, 1.3, 10], "900 K": [0.012, 0.12, 1.2, 8.8]}}, "fermi_level_above_the_conduction_band_bottom_eV": {"300 K": [-0.09, -0.02, 0.06, 0.29], "600 K": [-0.23, -0.11, 0.03, 0.27], "900 K": [-0.4, -0.22, -0.03, 0.23]}, "conductivity_mass_in_electron_masses": {"300 K": [1.0, 1.0, 1.0, 1.4], "600 K": [1.1, 1.1, 1.1, 1.5], "900 K": [1.2, 1.2, 1.3, 1.7]}, "seebeck_mass_in_electron_masses": {"300 K": [1.1, 1.1, 1.1, 1.2], "600 K": [1.1, 1.1, 1.1, 1.3], "900 K": [1.2, 1.2, 1.2, 1.4]}, "highest_power_factor_over_relaxation_time_1e10_W_per_m_K2_s": {"300 K": 4.5, "600 K": 12, "900 K": 22}, "doping_at_that_power_factor_per_cm3": {"300 K": 9e+19, "600 K": 3e+20, "900 K": 7e+20}, "seebeck_coefficient_at_that_power_factor_microvolt_per_K": {"300 K": -136, "600 K": -136, "900 K": -133}, "gap_of_these_bands_eV": 4.73}, "structure": {"cell": {"a": 5.067, "b": 6.879, "c": 8.83, "beta": 124.1}, "sites": [["Ge", "2a", 0, 0, 0], ["Se", "4e", 0.3106, 0.1727, 0.7964], ["O", "4e", 0.1951, 0.0891, 0.242], ["O", "4e", 0.2882, 0.7128, 0.5872], ["O", "4e", 0.2839, 0.1604, 0.9828]], "relaxed_in": "r²SCAN", "starting_structure": "a calculated one from the Materials Project"}, "ground_state": {"method": "r²SCAN", "program": "dft", "energy_above_hull_meV_per_atom": 0, "magnetic_order": "none"}, "notes_on_the_results": {"notes": ["The bands have a gap of 4.73 eV, against a gap of 4.74 eV without spin–orbit coupling.", "Within 0.3 eV of their bottom, the conduction bands have minima at Γ (one valley)."], "on_the_method": {"known_error": "In our only tests with gaps over 1 eV in r²SCAN, on three oxides and TiCoSb, whose gaps reach 2.2 eV, it fell short of all 14 measured coefficients, typically by a third."}}, "run_times": {"this_property": ["r²SCAN+SOC single point with band energies, 3 runs (18 atoms, 40 k-points): from 21 s (bands at 52 k-points) to 62 s (bands at 134 k-points) on 16 vCPUs (AMD EPYC), summing to 1.8 min.", "BoltzTraP2, band interpolation and Boltzmann transport (18 atoms, 17 bands, 204 irreducible k-points): 6 s on 4 vCPUs (AMD EPYC).", "BoltzTraP2, band interpolation and search for valleys (18 atoms, 17 bands, 204 irreducible k-points): 3 s on 4 vCPUs (AMD EPYC).", "Together these used 30 vCPU-minutes."]}}